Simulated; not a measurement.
{"formula": "SiP2Se6", "space_group": "R3", "property": "Pockels effect", "method": {"name": "r²SCAN perturbation theory for χ⁽²⁾, the Raman tensors and the Born charges, and r²SCAN+rVV10 finite displacements for the vibrations at Γ, in a clamped cell at 0 K and at low optical frequency", "program": "The DFT code, with our own scripts for combining those by Veithen, Gonze and Ghosez's formula", "known_error": "In our tests on three crystals whose gaps in r²SCAN are under 1.5 eV, CdSe's r was 0.9 times the measured one, GaAs's 1.4 times, and CuCl's had the wrong sign."}, "notes": ["r is in Voigt's notation, with x along a and z along c. Symmetry gives the entries that aren't listed, and all change sign in the inverted crystal.", "Each largest value is over all polarisations of the light and directions of the field. The field's sense, which isn't given, is the one that makes r positive, and its parts' signs follow that.", "A field E changes the refractive index n by −n³rE/2.", "The remaining notes are on the crystal's structure and ground state.", "The gap in r²SCAN+rVV10 is typically 20 to 30% too narrow, by our tests."], "structure": {"cell": {"a": 6.192, "c": 19.781}, "sites": [["Si", "3a", 0, 0, 0], ["P", "3a", 0, 0, 0.2768], ["P", "3a", 0, 0, 0.3874], ["Se", "9b", 0.0062, 0.3055, 0.0821], ["Se", "9b", 0.0055, 0.703, 0.9169]], "relaxed_in": "r²SCAN+rVV10", "starting_structure": "a calculated one from the Alexandria database"}, "values": {"largest_r_pm_per_V": 2.93, "largest_n3r_pm_per_V": 88.7, "largest_n3r_over_the_permittivity_along_the_field_pm_per_V": 6.41, "of_the_largest_r": {"light_polarised": "at θ = 81° from z and φ = 3° from x", "field": "at θ = 89° from z and φ = 88° from x", "electrons_part_pm_per_V": 2.36, "ions_part_pm_per_V": 0.57, "clamped_permittivity_along_the_field": 14.3, "vibrations_that_give_most": [{"frequency_cm-1": 101, "part_pm_per_V": 0.65, "kinetic_energy": "94% on Se"}]}, "of_the_largest_n3r_over_the_permittivity": {"light_polarised": "at θ = 87° from z and φ = 6° from x", "field": "at θ = 52° from z and φ = 81° from x", "refractive_index": 3.125, "r_pm_per_V": 2.34, "electrons_part_pm_per_V": 1.91, "ions_part_pm_per_V": 0.43, "clamped_permittivity_along_the_field": 11.1, "vibrations_that_give_most": [{"frequency_cm-1": 101, "part_pm_per_V": 0.48, "kinetic_energy": "94% on Se"}]}, "r_pm_per_V": {"r22": 2.86, "r33": 1.2, "r41": 0.44, "r11": 0.15, "r13": -0.08, "r51": -0.04}, "electrons_parts_pm_per_V": {"r22": 2.41, "r33": 1.2, "r41": 0.0, "r11": 0.08, "r13": -0.02, "r51": -0.03}, "ions_parts_pm_per_V": {"r22": 0.45, "r33": 0.0, "r41": 0.44, "r11": 0.08, "r13": -0.06, "r51": -0.01}, "refractive_indices_for_light_polarised": {"across c": 3.13, "along c": 2.32}}, "ground_state": {"method": "r²SCAN+rVV10", "program": "dft", "energy_above_hull_meV_per_atom": 12, "magnetic_order": "none"}, "notes_on_the_results": {"notes": ["The electrons' response keeps r²SCAN's own gap, which is about 1.4 eV on its k-mesh, though a mesh can miss the band edges. The cell is clamped, as above its acoustic resonances, so the part that a piezoelectric strain adds is left out.", "The product n³r is largest for about the same light and field as r."]}, "run_times": {"this_property": ["r²SCAN DFPT Raman tensors and χ⁽²⁾ with their ground state (9 atoms, 4×4×4 k-mesh, 6×6×6 k-mesh for the density and further k-points of its own for the field's response): 14 min on 16 vCPUs (Intel Xeon).", "r²SCAN+rVV10 finite-difference Γ-point phonons with their ground state (9 atoms, 100 k-points): 2.5 min on 16 vCPUs (Intel Xeon).", "r²SCAN DFPT permittivity and Born charges with their ground state (9 atoms, 100 k-points, further k-points of its own for the field's response): 88 s on 16 vCPUs (Intel Xeon).", "Together these used 4.8 vCPU-hours."]}}